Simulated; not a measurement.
{"material": "SnSSe (Se–Sn–S from the bottom) on SnSe₂, antiparallel", "series": ["One layer on SnSe₂, antiparallel, on a common lattice: the upper layer changes", "SnSSe (Se–Sn–S from the bottom) on one layer, antiparallel, on a common lattice: the lower layer changes"], "method": "Plane-wave PAW DFT in VASP, with static nuclei and a dipole correction, for a free-standing stack. It's relaxed in r²SCAN+rVV10 at 380 eV and 12×12 k-points, and again in each of rev-vdW-DF2, optB86b-vdW and LDA, on that method's own lattice. The layers are strained to one lattice, at which their tensions cancel, so there is no moiré. HSE06-D3(BJ) gives single points on the r²SCAN+rVV10 structures, at 350 eV and 9×9 k-points. Levels are generalised Kohn–Sham ones, on the mesh and the lines of symmetry, or for HSE06 on its mesh and at the main method's edges and valleys. Spin–orbit coupling is left out unless it's named, and starts with spin were tried in r²SCAN+rVV10. Each layer's type of structure is assumed, and it may never have been made in that form. The whole upper layer is shifted along the cell's long diagonal, and at each shift only its mean place in the plane is held. Each stacking keeps its symmetry, which in the hollows is threefold. Barriers and stresses are read from a Fourier series through those energies and slopes. Real bilayers switch by moving their walls, so the barrier gives no coercive field. The FFT grids are set by hand, so that compared runs share them, and VASP warns wherever one is under its accurate size.", "definitions": "In the eclipsed stacking the facing anions lie over each other, and the hollow ones are a third and two thirds of the cell's long diagonal from it. A stacking's letters are its planes' sites from the bottom, with capitals for the anions and a space between layers. Two layers are parallel if the sites run the same way from the first plane of each to its second. The binding energy is against the layers alone on the same lattice, per area of one interface, and a spacing is between the facing planes of atoms. The potential's step is the electrostatic potential in the vacuum above less that below, and so is positive where the dipole points up. An electron's vacuum level is that much higher below than above. The polarisation is the dipole per area, which is ε₀ times the step. The moved electrons are those that cross the middle of a gap as the layers are put together.", "known_errors": ["Against measurements, r²SCAN+rVV10's mean absolute error, as a share of their mean, is 16% for the steps of BN's and four dichalcogenides' parallel stacks of 2 to 6 layers (chiefly Wang et al., arXiv:2108.07659, and Cao et al., arXiv:2407.20303; 14 values, mostly too low; 18% in changes between like cases, with 13 of 16 the right way; mark met); 2.8% for a BN bilayer's steps up to 1.7 GPa (arXiv:2609.30491; 5 values, mostly too high; 13% in changes between like cases, with 10 of 10 the right way; mark met); 6% for the splittings at K between the layers of WSe₂ (2 values; 36% in changes between like cases, with 1 of 1 the right way; mark met); 7% for bilayers' shear modes (10 values, mostly too low; 29% in changes between like cases, with 4 of 4 the right way; mark met); 6% for their breathing modes (7 values, mostly too low; 48% in changes between like cases, with 5 of 5 the right way; mark met); 51% for a shear wall's width in WS₂ (Weston et al., arXiv:1911.12664, who don't define it; 1 value, too high; mark missed); 0.3% for hexagonal layers' lattice constants, against their bulk crystals' (11 values, mostly too high; 2.2% in changes between like cases, with 53 of 53 the right way; mark met); 1.6% for the distances between layers' middles, against their bulk crystals' (13 values, mostly too high; 3.4% in changes between like cases, with 67 of 67 the right way; mark met). The marks are our own, and were set beforehand.", "Barriers and binding energies weren't checked against measurements. In an early sample of these bilayers, the bridge's energy differs from the RPA's by 6% (40 cases, and 30% at worst) in r²SCAN+rVV10, and by 77% (40 cases, mostly above, and 124% at worst) in HSE06-D3(BJ). Neither the RPA nor HSE06-D3(BJ) has its own spacings, on which that energy depends steeply.", "The LDA has no long-range dispersion. Its binding energies in an early sample of bilayers differ from r²SCAN+rVV10's by 34% (144 cases, mostly below, and 50% at worst).", "In an early sample, Quantum ESPRESSO differs from VASP by 7% (47 cases, mostly below, and at worst −9.9 against +1.9 mV) in the step, and 11% (56 cases, mostly below, and 18% at worst) in the bridge's energy. Each such percentage is the sum of the differences' sizes over the sum of the values'. A later case can differ by more than the sample's worst.", "A Janus layer's own step differs between the codes through Quantum ESPRESSO's potentials, which were made for PBE. In one MoSSe layer its step is 11% under VASP's with PseudoDojo's and 5% over with SG15's, while harder potentials move VASP's by under 2%.", "Band edges and gaps weren't checked against measurements. These methods' gaps, HSE06's included, are usually under a free layer's quasiparticle gap."], "layers_from_the_bottom": [{"layer": "SnSe₂", "structure": "octahedral (T)", "r²SCAN+rVV10": {"own_lattice_constant_A": 3.816, "strain_percent": -1.08, "size_of_its_own_step_V": 0.0}}, {"layer": "SnSSe (Se–Sn–S from the bottom)", "structure": "octahedral (T)", "r²SCAN+rVV10": {"own_lattice_constant_A": 3.736, "strain_percent": 1.02, "size_of_its_own_step_V": 0.3}}], "symmetry": "The two hollow stackings aren't related by symmetry, so they can differ in energy, and their dipoles needn't be opposite.", "lattice_constant_A": {"r²SCAN+rVV10": 3.774, "rev-vdW-DF2": 3.797, "optB86b-vdW": 3.789, "LDA": 3.732}, "binding_energy_in_the_lower_hollow_meV_per_A2": {"r²SCAN+rVV10": 16.31, "LDA": 13.65}, "stackings": {"first hollow": {"sites": "AbC AcB", "spacing_A": {"r²SCAN+rVV10": 3.136, "rev-vdW-DF2": 2.93, "optB86b-vdW": 2.941, "LDA": 2.754}, "potential's_step_mV": {"r²SCAN+rVV10": -291.7, "rev-vdW-DF2": -310.0, "optB86b-vdW": -313.3, "LDA": -268.2, "HSE06-D3(BJ)": -307.7}, "upward_force_left_on_the_upper_layer_eV_per_A_per_cell": {"HSE06-D3(BJ)": -0.109}, "electrons_moved_up_1e12_per_cm2": {"r²SCAN+rVV10": [-0.16]}, "shear_mode_of_rigid_layers_per_cm": {"r²SCAN+rVV10": 16.6, "optB86b-vdW": 19.1, "LDA": 22.1}, "breathing_mode_of_rigid_layers_per_cm": {"r²SCAN+rVV10": 27.3, "rev-vdW-DF2": 28.6, "optB86b-vdW": 28.5, "LDA": 32.4}, "gap_eV": {"r²SCAN+rVV10": 1.008, "rev-vdW-DF2": 0.597, "rev-vdW-DF2 with spin–orbit coupling": 0.529, "optB86b-vdW": 0.613, "LDA": 0.571, "HSE06": 1.384}, "valence_and_conduction_edges_against_the_vacuum_above_eV": {"r²SCAN+rVV10": [-6.514, -5.507], "rev-vdW-DF2": [-6.347, -5.75], "rev-vdW-DF2 with spin–orbit coupling": [-6.272, -5.742], "optB86b-vdW": [-6.302, -5.689], "LDA": [-6.246, -5.675], "HSE06": [-6.732, -5.348]}, "their_places": {"r²SCAN+rVV10": ["0.24 of the way from Γ to M, with 96% and 4% on the layers from the bottom", "M, with 47% and 53% on the layers from the bottom"], "rev-vdW-DF2 with spin–orbit coupling": ["Γ, with 90% and 10% on the layers from the bottom", "M, with 36% and 64% on the layers from the bottom"], "HSE06": ["0.24 of the way from Γ to M, with 96% and 4% on the layers from the bottom", "M, with 58% and 42% on the layers from the bottom"]}}, "second hollow": {"sites": "AbC BaC", "energy_over_the_first_hollow_meV_per_cell": {"r²SCAN+rVV10": 4.42, "LDA": 9.99, "HSE06-D3(BJ)": 6.61}, "spacing_A": {"r²SCAN+rVV10": 3.159, "rev-vdW-DF2": 2.96, "optB86b-vdW": 2.97, "LDA": 2.785}, "potential's_step_mV": {"r²SCAN+rVV10": -309.0, "rev-vdW-DF2": -354.1, "optB86b-vdW": -354.5, "LDA": -322.9, "HSE06-D3(BJ)": -323.9}, "upward_force_left_on_the_upper_layer_eV_per_A_per_cell": {"HSE06-D3(BJ)": -0.106}, "electrons_moved_up_1e12_per_cm2": {"r²SCAN+rVV10": [0.13]}, "shear_mode_of_rigid_layers_per_cm": {"r²SCAN+rVV10": 15.8, "optB86b-vdW": 18.0, "LDA": 20.9}, "breathing_mode_of_rigid_layers_per_cm": {"r²SCAN+rVV10": 26.9, "rev-vdW-DF2": 27.8, "optB86b-vdW": 27.8, "LDA": 30.9}, "gap_eV": {"r²SCAN+rVV10": 0.944, "rev-vdW-DF2": 0.521, "rev-vdW-DF2 with spin–orbit coupling": 0.458, "optB86b-vdW": 0.538, "LDA": 0.482, "HSE06": 1.317}, "valence_and_conduction_edges_against_the_vacuum_above_eV": {"r²SCAN+rVV10": [-6.535, -5.591], "rev-vdW-DF2": [-6.395, -5.874], "rev-vdW-DF2 with spin–orbit coupling": [-6.324, -5.866], "optB86b-vdW": [-6.347, -5.809], "LDA": [-6.304, -5.823], "HSE06": [-6.75, -5.433]}, "their_places": {"r²SCAN+rVV10": ["0.24 of the way from Γ to M, with 96% and 4% on the layers from the bottom", "M, with 66% and 34% on the layers from the bottom"], "rev-vdW-DF2 with spin–orbit coupling": ["Γ, with 87% and 13% on the layers from the bottom", "M, with 65% and 35% on the layers from the bottom"], "HSE06": ["0.24 of the way from Γ to M, with 96% and 4% on the layers from the bottom", "M, with 69% and 31% on the layers from the bottom"]}}, "bridge": {"sites": "midway between the hollows", "energy_over_the_first_hollow_meV_per_cell": {"r²SCAN+rVV10": 20.24, "LDA": 33.49, "HSE06-D3(BJ)": 31.68}, "spacing_A": {"r²SCAN+rVV10": 3.279, "LDA": 2.951}, "potential's_step_mV": {"r²SCAN+rVV10": -298.9, "LDA": -290.2, "HSE06-D3(BJ)": -314.8}, "upward_force_left_on_the_upper_layer_eV_per_A_per_cell": {"HSE06-D3(BJ)": -0.1}}, "eclipsed": {"sites": "AbC CbA", "energy_over_the_first_hollow_meV_per_cell": {"r²SCAN+rVV10": 84.35, "LDA": 109.13, "HSE06-D3(BJ)": 138.36}, "spacing_A": {"r²SCAN+rVV10": 3.908, "rev-vdW-DF2": 3.805, "optB86b-vdW": 3.799, "LDA": 3.743}, "potential's_step_mV": {"r²SCAN+rVV10": -294.8, "rev-vdW-DF2": -318.3, "optB86b-vdW": -320.1, "LDA": -280.9, "HSE06-D3(BJ)": -312.2}, "upward_force_left_on_the_upper_layer_eV_per_A_per_cell": {"HSE06-D3(BJ)": -0.079}}}, "sliding_between_the_hollows": {"change_in_the_step_from_the_first_to_the_second_mV": {"r²SCAN+rVV10": -17.3, "rev-vdW-DF2": -44.2, "optB86b-vdW": -41.2, "LDA": -54.7, "HSE06-D3(BJ)": -16.3}, "half_the_change_in_polarisation_pC_per_m": {"r²SCAN+rVV10": 0.077, "rev-vdW-DF2": 0.196, "optB86b-vdW": 0.182, "LDA": 0.242, "HSE06-D3(BJ)": 0.072}, "methods_agree_on_that_change's_sign": "yes", "methods_agree_on_the_lower_hollow": "yes", "barrier_from_the_lower_hollow_meV_per_cell": {"r²SCAN+rVV10": 20.31, "LDA": 33.77}, "barrier_from_the_lower_hollow_meV_per_A2": {"r²SCAN+rVV10": 1.646, "LDA": 2.799}, "barrier_from_the_higher_hollow_meV_per_cell": {"r²SCAN+rVV10": 15.88, "LDA": 23.78}, "largest_shear_stress_out_of_the_lower_hollow_MPa": {"r²SCAN+rVV10": 368.0, "LDA": 615.0}}, "r²SCAN+rVV10_along_the_long_diagonal": {"shift_from_the_eclipsed_stacking_A": [0.0, 1.09, 2.179, 2.724, 3.269, 3.814, 4.358, 5.448], "energy_meV_per_cell": [84.35, 55.07, 0.0, 11.07, 20.24, 14.03, 4.42, 55.83], "spacing_A": [3.908, 3.587, 3.136, 3.205, 3.279, 3.233, 3.159, 3.597], "potential's_step_mV": [-294.8, -294.5, -291.7, -292.5, -298.9, -306.4, -309.0, -299.8]}, "r²SCAN+rVV10_structure_in_the_first_hollow": {"cell_A": [[3.2687, -1.8872, 0.0], [3.2687, 1.8872, 0.0], [0.0, 0.0, 24.0]], "fractional_positions": {"Se": "0.0000 0.0000 0.3052; 0.6667 0.6667 0.4381; 0.0000 0.0000 0.5688", "Sn": "0.3333 0.3333 0.3716; 0.6667 0.6667 0.6350", "S": "0.3333 0.3333 0.6947"}}, "run_times": ["r²SCAN+rVV10 relaxation in VASP, 15 runs (3 to 6 atoms): 46 to 506 s each on 8 vCPUs (AMD EPYC, Intel Xeon).", "r²SCAN+rVV10 relaxation in VASP, 6 runs (6 atoms): 302 to 495 s each on 16 vCPUs (AMD EPYC).", "r²SCAN+rVV10 single point and bands in VASP, 2 runs (6 atoms): 98 to 175 s each on 16 vCPUs (AMD EPYC).", "r²SCAN+rVV10 single points in VASP, 2 runs (6 atoms): 396 to 487 s each on 8 vCPUs (AMD EPYC).", "rev-vdW-DF2 relaxation in VASP, 18 runs (3 to 6 atoms): 28 to 367 s each on 8 vCPUs (AMD EPYC, Intel Xeon).", "rev-vdW-DF2 single point and bands in VASP, 2 runs (6 atoms): 92 to 97 s each on 8 vCPUs (AMD EPYC).", "rev-vdW-DF2 single point and bands with spin–orbit coupling in VASP, 2 runs (6 atoms): 236 to 241 s each on 16 vCPUs (AMD EPYC).", "rev-vdW-DF2 single points in VASP, 2 runs (6 atoms): 150 to 224 s each on 8 vCPUs (AMD EPYC).", "optB86b-vdW relaxation in VASP, 18 runs (3 to 6 atoms): 33 to 430 s each on 8 vCPUs (AMD EPYC, Intel Xeon).", "optB86b-vdW single point and bands in VASP, 2 runs (6 atoms): 94 to 99 s each on 8 vCPUs (AMD EPYC).", "optB86b-vdW single points in VASP, 2 runs (6 atoms): 224 to 294 s each on 8 vCPUs (AMD EPYC).", "LDA relaxation in VASP, 18 runs (3 to 6 atoms): 24 to 456 s each on 8 vCPUs (AMD EPYC, Intel Xeon).", "LDA single point and bands in VASP, 2 runs (6 atoms): 143 to 168 s each on 8 vCPUs (AMD EPYC, Intel Xeon).", "LDA single points in VASP, 2 runs (6 atoms): 109 to 144 s each on 8 vCPUs (AMD EPYC).", "HSE06-D3(BJ) single point in VASP, 4 runs (6 atoms): 645 to 1,466 s each on 32 vCPUs (AMD EPYC).", "r²SCAN+rVV10 single points with spin in VASP, 2 runs (6 atoms): 389 to 547 s each on 8 vCPUs (AMD EPYC).", "r²SCAN+rVV10 single points of the layers, together and alone, in VASP, 2 runs (6 atoms): 160 to 254 s each on 8 vCPUs (AMD EPYC)."]}